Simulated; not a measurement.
{"formula": "Ba2IrNbO6", "space_group": "Fm-3m", "property": "relaxed structure and formation energy", "method": {"name": "r²SCAN", "program": "dft", "known_error": "On oxides and halides in our tests, it missed measured formation enthalpies by 0.07 eV per atom and volumes by 1% on average. Its competing phases and elements may have used any of our builds. Put on one zero, their energies agreed within 0.13 meV per atom in nine of ten, but about one magnetic run in fifty ended in another state."}, "notes": ["A learned potential took the relaxation's first steps, and DFT finished it. No distortion of lower symmetry was looked for, except any that an order of spins or orbitals brings, so the crystal may be unstable against one.", "The values with spin–orbit coupling rest on a further run, with no atom moved. All the others leave it out.", "The hull is built from a list of measured and predicted phases of these elements, in the same method. Most of those were relaxed by a learned potential and then loosely by DFT, which in a few left the potential's cell as it was.", "In our tests the cohesive energies of 22 transition metals missed by 0.4 eV per atom on average, and a compound carries its elements' errors in proportion.", "The formation energy is relative to bcc Ba, fcc Ir, bcc Nb and O₂ molecules.", "Our list of phases has no other structure of this formula, so none was compared.", "In our tests on compounds of Rh, Ir, Pd, Pt or Au with oxygen or a halogen, the gap in r²SCAN was typically 30 to 50% narrower than HSE06's, which may itself be too wide.", "With spin–orbit coupling a gap in r²SCAN is usually too narrow, so it needn't be nearer the real one than the gap without."], "values": {"formation_energy_eV_per_atom": -2.617, "energy_above_hull_meV_per_atom": 10, "cohesive_energy_eV_per_atom": 6.08, "band_gap_eV": 1.7, "gap_is_direct": true, "least_direct_gap_eV": 1.7, "density_g_per_cm3": 8.16, "volume_Å3_per_atom": 13.35, "magnetic_order": "none", "formation_energy_with_spin_orbit_eV_per_atom": -2.626, "band_gap_with_spin_orbit_eV": 1.54, "least_direct_gap_with_spin_orbit_eV": 1.59, "dimensions_of_bonding": 3, "is_polar": false, "nearest_neighbours_Å": {"Nb–O": 1.99, "Ir–O": 2.06, "Ba–O": 2.87}, "neighbours": {"Ba": "12 O at 2.87 Å [BaO₁₂ cuboctahedron]", "Ir": "6 O at 2.06 Å [IrO₆ octahedron]", "Nb": "6 O at 1.99 Å [NbO₆ octahedron]", "O": "1 Nb at 1.99 Å, 1 Ir at 2.06 Å (Nb–O–Ir 180°) and 4 Ba at 2.87 Å"}, "shortest_distances_of_other_pairs_Å": {"Ba–Ir": 3.51, "Ba–Nb": 3.51}, "lowest_mixture_of_other_formulas": [{"formula": "Ba4Ir3NbO12", "space_group": "R-3m", "share_of_atoms": 0.545, "formation_energy_eV_per_atom": -2.249, "structure_is_by_analogy": true}, {"formula": "Ba5Nb4O15", "space_group": "P-3m1", "share_of_atoms": 0.436, "formation_energy_eV_per_atom": -3.21, "structure_is_from": "the Materials Project"}, {"formula": "Ir", "share_of_atoms": 0.018}], "energy_above_that_mixture_meV_per_atom": 10}, "structure": {"cell": {"a": 8.113}, "sites": [["Ba", "8c", 0.25, 0.25, 0.25], ["Ir", "4a", 0, 0, 0], ["Nb", "4b", 0.5, 0.5, 0.5], ["O", "24e", 0.2542, 0, 0]], "relaxed_in": "r²SCAN", "before_relaxation": {"source": "a calculated one from the Alexandria database", "space_group": "Fm-3m", "cell": {"a": 8.212}, "sites": [["Ba", "8c", 0.25, 0.25, 0.25], ["Ir", "4a", 0, 0, 0], ["Nb", "4b", 0.5, 0.5, 0.5], ["O", "24e", 0.253, 0, 0]]}}, "notes_on_the_results": {"notes": ["Through its 12 O, Ba shares faces with 6 Ba, 4 Ir and 4 Nb, and corners with 12 Ba. Through its 6 O, Ir shares faces with 8 Ba, and corners with 6 Nb. Through its 6 O, Nb shares faces with 8 Ba, and corners with 6 Ir.", "No moments survive from a start with parallel spins.", "The band gap is direct, at X. The conduction bands are as low at Γ, to within 0.01 eV."]}, "run_times": {"relaxation_and_ground_state": ["The learned potential PET-MAD, first guess at the structure, which DFT may not use (10 atoms): 10 s on 4 vCPUs (Intel Xeon).", "r²SCAN single point, 3 runs (10 atoms): from 6 s (7×7×7 k-mesh) to 7 s (4×4×4 k-mesh) on 4 vCPUs (AMD EPYC), summing to 20 s.", "r²SCAN relaxation (10 atoms, 4×4×4 k-mesh, 5 steps): 9 s on 4 vCPUs (AMD EPYC).", "r²SCAN single point with band energies, 2 runs (10 atoms, 4×4×4 k-mesh): 5 s (bands at 12 k-points) and 8 s (bands at 33 k-points) on 4 vCPUs (AMD EPYC).", "r²SCAN+SOC single point with band energies (10 atoms, 4×4×4 k-mesh, bands at 9 k-points): 14 s on 4 vCPUs (AMD EPYC).", "r²SCAN+SOC single point with band energies (10 atoms, 4×4×4 k-mesh, with a search for the band edges over many further k-points): 7 s on 16 vCPUs (AMD EPYC).", "Together these used 6.3 vCPU-minutes."]}}